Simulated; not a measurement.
{"material": "VB on AlGaSb₂(001)", "family": "metallic compounds on III–V and II–VI semiconductors", "design": {"semiconductor": "AlGaSb2", "face": "(001)", "contact": "VB"}, "name": "VB on AlGaSb₂(001)", "semiconductor": "AlGaSb2", "semiconductor_face": "(001)", "contact": "VB", "contact_structure": "relaxed from COD 2107291", "contact_space_group": "Cmcm", "spin": "none, so any magnetic order is left out", "terminating_element": null, "segregated_element": null, "method": "Periodic cells of alternating semiconductor and contact, each with two interfaces and its own orientation of the contact, which takes the strain. The learned potential PET-MAD chose each cell's endings and arrangement. Our DFT code then relaxed all but the semiconductor's middle in r²SCAN (PAW, 480 eV). A barrier joins r²SCAN's Fermi level to the bulk's HSE06 band edges through the electrostatic potential in that middle, with spin–orbit coupling in the valence edge. It and the interface energy are means of the cell's two interfaces. The interface energy is against the bulk semiconductor and the strained contact, whose strain energy is the learned potential's, at the chemical potentials given, which are in the middle of any range that is left free, and against the pure element for any added atoms. That with no reservoir has each cell at the potentials that favour it least, of those that the two crystals allow with the difference between the two mixed elements held as given. A relaxation has settled once its forces are under 0.12 eV/Å and the next step promises under 0.03 eV, or once they are under 0.35 eV/Å and two steps have gained under 0.03 eV.", "check_against_measurements": {"summary": "This method failed its comparison with measurements on such contacts. Against 47 published barriers of cleanly laid contacts on III–V crystals, nearly all pure metals and two on an antimony-covered face, it was 0.30 eV off (root mean square), and 0.19 eV too low on average. The difference between two contacts on one crystal was 0.22 eV off, which is worse than the 0.17 eV of predicting none, though the difference between two semiconductors under one metal did beat that. These compounds, the ordered alloys and interface energies are unchecked. So these values are this method's, and aren't known to be a real contact's.", "properties": {}}, "notes": ["every interface is clean and at 0 K; the search lets the outer 3 to 4 Å of each crystal mix, which for a reactive metal can take up most or all of the contact, as that may be only 11 Å thick", "the search is short and can miss the lowest arrangement, and the barriers have no image lowering or band bending", "the k-mesh is shifted to leave out the zone's centre, so states at a band's very edge aren't sampled; a negative barrier means that the Fermi level lies in the band, and its size is rough", "VASP supplied the band edges' small steps from the k-mesh to the true extrema, and the spin–orbit shift", "the two mixed elements' chemical potentials differ as the energies of formation of AlSb and GaSb do, or as nearly as the contact allows", "AlGaSb₂ is an ordered crystal, which stands for the alloy with equal parts", "a parent compound's calculated gap is 0.2 to 0.4 eV too narrow, so this crystal's is probably narrower than the real alloy's"], "caution": "Some of these results are doubtful; see the notes after them.", "electron_barrier_eV": 0.25, "hole_barrier_eV": 0.6, "hse06_band_gap_eV": 0.85, "interface_energy_J_per_m2": 2.05, "interface_energy_with_no_reservoir_J_per_m2": 2.44, "values_are": "means over the cells", "cells_without_a_result": 0, "barrier_standard_error_eV": 0.1, "barrier_standard_error_is": "from the 0.14 eV by which such a contact's cells usually scatter", "chemical_potentials_against_the_elements_eV": {"Al": -0.3, "Ga": -0.23, "Sb": -0.23, "V": -0.92, "B": -0.92}, "cells": [{"contact_face": "(010)", "contact_strains_percent": [4.2, 1.7], "area_angstrom2": 38.0, "formula": "Al9B32Ga9Sb17V32", "electron_barrier_eV": 0.25, "hole_barrier_eV": 0.59, "interface_energy_J_per_m2": 1.81, "rough_electron_barriers_at_the_semiconductors_upper_and_lower_faces_from_the_field_in_its_middle_eV": [0.33, 0.18], "k_mesh": [4, 4, 1], "largest_force_eV_per_angstrom": 0.031, "relaxation_settled": true, "thickest_mixed_layer_angstrom": 0.0, "contact_atoms": 64, "contact_atoms_over_3.6_angstrom_from_the_semiconductors": 42, "structure_from_the_learned_potential": {"lattice_angstrom": [[4.358, 4.358, 0.0], [-4.358, 4.358, 0.0], [-0.012, -2.451, 41.244]], "species": ["V", "V", "V", "V", "B", "B", "B", "B", "B", "B", "B", "B", "V", "V", "V", "V", "Al", "Ga", "Al", "Sb", "Sb", "Sb", "Ga", "Ga", "Sb", "Sb", "Al", "Al", "Sb", "Sb", "Ga", "Ga", "Sb", "Sb", "Al", "Al", "Sb", "Sb", "Ga", "Ga", "Sb", "Sb", "Al", "Al", "Sb", "Sb", "Ga", "Sb", "Sb", "Al", "Ga", "V", "V", "V", "V", "B", "B", "B", "B", "B", "B", "B", "B", "V", "V", "V", "V", "V", "V", "V", "V", "B", "B", "B", "B", "B", "B", "B", "B", "V", "V", "V", "V", "V", "V", "V", "V", "B", "B", "B", "B", "B", "B", "B", "B", "V", "V", "V", "V"], "cartesian_positions_angstrom": [[3.283, 3.527, -15.769], [1.107, 5.703, -15.77], [-1.073, 3.522, -15.761], [1.103, 1.346, -15.759], [-1.072, 5.701, -15.107], [-3.253, 3.522, -15.103], [1.102, 3.527, -15.097], [-1.074, 1.348, -15.092], [2.192, 4.617, -14.168], [0.015, 6.79, -14.168], [-2.164, 4.61, -14.142], [0.015, 2.435, -14.13], [2.201, 2.437, -13.47], [0.011, 0.246, -13.449], [0.014, 4.619, -13.449], [-2.172, 2.434, -13.441], [-2.163, 4.62, -11.919], [0.001, 6.794, -11.829], [0.034, 2.428, -11.826], [2.188, 4.638, -11.518], [-0.673, 6.516, -9.181], [0.664, 2.154, -9.179], [-0.006, -0.02, -7.723], [0.005, 4.332, -7.723], [2.179, 4.358, -6.152], [-2.179, 4.358, -6.152], [2.179, 2.179, -4.608], [2.179, 6.537, -4.608], [0.0, 6.537, -3.064], [0.0, 2.179, -3.064], [0.0, 0.0, -1.532], [0.0, 4.358, -1.532], [2.179, 4.358, 0.0], [-2.179, 4.358, 0.0], [2.179, 2.179, 1.544], [2.179, 6.537, 1.544], [0.0, 6.537, 3.088], [0.0, 2.179, 3.088], [0.0, 0.0, 4.62], [0.0, 4.358, 4.62], [2.179, 4.358, 6.152], [-2.179, 4.358, 6.152], [2.178, 2.179, 7.693], [2.175, 6.536, 7.692], [-0.002, 6.246, 9.224], [-0.003, 2.468, 9.218], [4.367, 4.349, 10.113], [-2.092, 4.328, 11.708], [2.099, 4.329, 11.705], [0.007, 2.197, 12.002], [0.005, 6.486, 12.051], [2.179, 6.515, 13.55], [0.003, 4.341, 13.589], [-2.171, 6.515, 13.552], [0.003, 8.693, 13.522], [0.007, 2.159, 14.232], [-2.182, 4.341, 14.282], [0.002, 6.516, 14.289], [2.189, 4.335, 14.283], [-1.091, 5.43, 15.213], [1.092, 7.609, 15.202], [1.098, 3.242, 15.204], [-1.079, 1.068, 15.194], [-1.085, 3.244, 15.868], [-3.27, 5.428, 15.869], [1.097, 5.428, 15.875], [-1.083, 7.609, 15.876], [-1.086, 5.429, 17.53], [1.093, 3.25, 17.529], [1.093, 7.609, 17.53], [3.273, 5.429, 17.528], [-1.085, 3.25, 18.182], [-3.265, 5.429, 18.182], [1.094, 5.429, 18.184], [-1.085, 7.608, 18.184], [0.004, 4.339, 19.19], [-2.175, 6.519, 19.19], [2.184, 6.519, 19.19], [0.004, 8.698, 19.19], [0.004, 2.161, 19.847], [-2.176, 4.34, 19.846], [2.183, 4.34, 19.847], [0.004, 6.519, 19.847], [0.004, 4.341, 21.505], [-2.175, 6.52, 21.504], [2.183, 6.52, 21.505], [0.004, 8.7, 21.504], [0.004, 2.162, 22.16], [-2.176, 4.341, 22.16], [2.184, 4.341, 22.16], [0.004, 6.521, 22.16], [1.094, 3.252, 23.166], [-1.086, 5.431, 23.166], [3.273, 5.431, 23.168], [1.094, 7.61, 23.169], [-3.266, 5.431, 23.823], [-1.086, 3.252, 23.821], [-1.087, 7.611, 23.823], [1.093, 5.431, 23.821]]}, "structure_relaxed_in_r2scan": {"lattice_angstrom": [[4.358, 4.358, 0.0], [-4.358, 4.358, 0.0], [0.022, -2.419, 41.234]], "species": ["V", "V", "V", "V", "B", "B", "B", "B", "B", "B", "B", "B", "V", "V", "V", "V", "Al", "Ga", "Al", "Sb", "Sb", "Sb", "Ga", "Ga", "Sb", "Sb", "Al", "Al", "Sb", "Sb", "Ga", "Ga", "Sb", "Sb", "Al", "Al", "Sb", "Sb", "Ga", "Ga", "Sb", "Sb", "Al", "Al", "Sb", "Sb", "Ga", "Sb", "Sb", "Al", "Ga", "V", "V", "V", "V", "B", "B", "B", "B", "B", "B", "B", "B", "V", "V", "V", "V", "V", "V", "V", "V", "B", "B", "B", "B", "B", "B", "B", "B", "V", "V", "V", "V", "V", "V", "V", "V", "B", "B", "B", "B", "B", "B", "B", "B", "V", "V", "V", "V"], "cartesian_positions_angstrom": [[3.249, 3.489, -15.773], [1.071, 5.668, -15.771], [-1.108, 3.485, -15.762], [1.064, 1.313, -15.762], [-1.107, 5.667, -15.116], [-3.288, 3.489, -15.112], [1.066, 3.488, -15.112], [-1.111, 1.312, -15.104], [2.158, 4.577, -14.193], [-0.017, 6.755, -14.187], [-2.2, 4.579, -14.161], [-0.024, 2.398, -14.149], [2.166, 2.41, -13.476], [-0.034, 0.206, -13.449], [-0.014, 4.576, -13.453], [-2.204, 2.402, -13.44], [-2.202, 4.59, -11.961], [-0.058, 6.75, -11.828], [0.015, 2.386, -11.829], [2.159, 4.622, -11.537], [-0.667, 6.511, -9.156], [0.659, 2.146, -9.154], [-0.006, -0.034, -7.7], [0.01, 4.327, -7.703], [2.179, 4.358, -6.152], [-2.179, 4.358, -6.152], [2.179, 2.179, -4.608], [2.179, 6.537, -4.608], [0.0, 6.537, -3.064], [0.0, 2.179, -3.064], [0.0, 0.0, -1.532], [0.0, 4.358, -1.532], [2.179, 4.358, 0.0], [-2.179, 4.358, 0.0], [2.179, 2.179, 1.544], [2.179, 6.537, 1.544], [0.0, 6.537, 3.088], [0.0, 2.179, 3.088], [0.0, 0.0, 4.62], [0.0, 4.358, 4.62], [2.179, 4.358, 6.152], [-2.179, 4.358, 6.152], [2.181, 2.18, 7.705], [2.178, 6.537, 7.7], [0.004, 6.156, 9.214], [-0.003, 2.548, 9.218], [4.363, 4.348, 9.92], [-2.131, 4.337, 11.686], [2.136, 4.35, 11.681], [-0.004, 2.19, 11.954], [0.003, 6.478, 11.967], [2.173, 6.516, 13.522], [0.004, 4.34, 13.599], [-2.171, 6.518, 13.539], [0.0, 8.689, 13.507], [0.003, 2.158, 14.231], [-2.177, 4.337, 14.268], [-0.0, 6.518, 14.272], [2.18, 4.337, 14.269], [-1.095, 5.429, 15.208], [1.092, 7.607, 15.19], [1.098, 3.243, 15.2], [-1.088, 1.07, 15.178], [-1.084, 3.244, 15.852], [-3.274, 5.428, 15.845], [1.089, 5.428, 15.858], [-1.084, 7.607, 15.854], [-1.088, 5.428, 17.526], [1.09, 3.248, 17.525], [1.088, 7.607, 17.524], [3.273, 5.428, 17.521], [-1.088, 3.248, 18.17], [-3.268, 5.427, 18.169], [1.091, 5.427, 18.171], [-1.088, 7.607, 18.171], [0.002, 4.338, 19.176], [-2.178, 6.517, 19.175], [2.181, 6.517, 19.174], [0.001, 8.697, 19.175], [0.002, 2.158, 19.83], [-2.178, 4.338, 19.83], [2.181, 4.338, 19.83], [0.0, 6.517, 19.83], [0.002, 4.338, 21.49], [-2.178, 6.517, 21.488], [2.181, 6.517, 21.49], [0.001, 8.697, 21.492], [0.001, 2.159, 22.145], [-2.178, 4.339, 22.145], [2.181, 4.338, 22.145], [0.001, 6.517, 22.146], [1.091, 3.249, 23.148], [-1.089, 5.428, 23.148], [3.27, 5.428, 23.151], [1.091, 7.607, 23.15], [-3.269, 5.428, 23.797], [-1.088, 3.249, 23.796], [-1.088, 7.607, 23.796], [1.092, 5.427, 23.796]]}}, {"contact_face": "(110)", "contact_strains_percent": [1.8, -1.8], "area_angstrom2": 76.0, "formula": "Al21B48Ga17Sb36V55", "electron_barrier_eV": 0.25, "hole_barrier_eV": 0.6, "interface_energy_J_per_m2": 2.3, "rough_electron_barriers_at_the_semiconductors_upper_and_lower_faces_from_the_field_in_its_middle_eV": [0.08, 0.41], "k_mesh": [4, 4, 1], "largest_force_eV_per_angstrom": 0.121, "relaxation_settled": true, "thickest_mixed_layer_angstrom": 0.1, "contact_atoms": 103, "contact_atoms_over_3.6_angstrom_from_the_semiconductors": 68, "structure_from_the_learned_potential": {"lattice_angstrom": [[8.716, 0.0, 0.0], [0.0, 8.716, 0.0], [-2.291, 1.345, 40.12]], "species": ["V", "V", "V", "V", "V", "V", "B", "B", "B", "B", "B", "B", "B", "B", "B", "B", "B", "B", "V", "V", "V", "V", "V", "V", "V", "V", "V", "V", "V", "V", "Sb", "Sb", "Sb", "Sb", "Ga", "Al", "Al", "Al", "Al", "Sb", "Sb", "Sb", "Sb", "Ga", "Ga", "Ga", "Ga", "Sb", "Sb", "Sb", "Sb", "Al", "Al", "Al", "Al", "Sb", "Sb", "Sb", "Sb", "Ga", "Ga", "Ga", "Ga", "Sb", "Sb", "Sb", "Sb", "Al", "Al", "Al", "Al", "Sb", "Sb", "Sb", "Sb", "Ga", "Ga", "Ga", "Ga", "Sb", "Sb", "Sb", "Sb", "Al", "Al", "Al", "Al", "Sb", "Sb", "Sb", "Sb", "Ga", "Ga", "Ga", "Ga", "Sb", "Sb", "Sb", "Sb", "Al", "V", "Al", "Al", "Al", "Al", "V", "V", "V", "V", "V", "V", "B", "B", "B", "B", "B", "B", "B", "B", "B", "B", "B", "B", "V", "V", "V", "V", "V", "V", "V", "V", "V", "V", "V", "V", "B", "B", "B", "B", "B", "B", "B", "B", "B", "B", "B", "B", "V", "V", "V", "V", "V", "V", "V", "V", "V", "V", "V", "V", "B", "B", "B", "B", "B", "B", "B", "B", "B", "B", "B", "B", "V", "V", "V", "V", "V", "V"], "cartesian_positions_angstrom": [[3.252, 2.18, -16.824], [7.604, 2.18, -16.814], [3.249, 7.986, -16.798], [3.25, 5.09, -16.798], [7.605, 7.988, -16.796], [7.605, 5.088, -16.796], [1.027, 2.18, -16.004], [5.392, 2.18, -15.988], [1.043, 7.986, -15.974], [1.043, 5.092, -15.974], [5.398, 7.987, -15.966], [5.398, 5.091, -15.966], [0.09, 0.733, -15.628], [0.09, 3.628, -15.627], [4.449, 0.733, -15.622], [4.45, 3.629, -15.622], [0.084, 6.539, -15.614], [4.44, 6.539, -15.603], [2.239, 0.75, -14.924], [2.239, 3.611, -14.924], [6.596, 0.74, -14.887], [6.595, 3.62, -14.885], [6.579, 6.538, -14.819], [2.208, 6.538, -14.803], [4.334, 2.18, -14.021], [8.709, 8.01, -14.017], [8.711, 5.068, -14.016], [8.73, 2.179, -14.016], [4.338, 8.01, -14.003], [4.339, 5.069, -14.004], [2.149, 4.233, -12.343], [2.143, 0.132, -12.34], [6.528, 8.66, -12.283], [6.532, 4.431, -12.285], [3.873, 6.542, -11.936], [0.53, 6.539, -11.919], [6.557, 2.19, -10.769], [2.187, 2.186, -10.619], [6.547, 6.55, -10.46], [4.219, 6.54, -9.234], [0.17, 6.536, -9.229], [4.406, 2.18, -9.204], [8.69, 2.178, -9.192], [0.005, -0.007, -7.685], [0.006, 4.364, -7.685], [4.35, 0.002, -7.689], [4.35, 4.361, -7.692], [6.537, 8.716, -6.152], [6.537, 4.358, -6.152], [2.179, 0.0, -6.152], [2.179, 4.358, -6.152], [6.537, 6.537, -4.608], [6.537, 2.179, -4.608], [2.179, 6.537, -4.608], [2.179, 2.179, -4.608], [8.716, 6.537, -3.064], [0.0, 2.179, -3.064], [4.358, 6.537, -3.064], [4.358, 2.179, -3.064], [0.0, 0.0, -1.532], [0.0, 4.358, -1.532], [4.358, 0.0, -1.532], [4.358, 4.358, -1.532], [6.537, 8.716, 0.0], [6.537, 4.358, 0.0], [2.179, 0.0, 0.0], [2.179, 4.358, 0.0], [6.537, 6.537, 1.544], [6.537, 2.179, 1.544], [2.179, 6.537, 1.544], [2.179, 2.179, 1.544], [8.716, 6.537, 3.088], [0.0, 2.179, 3.088], [4.358, 6.537, 3.088], [4.358, 2.179, 3.088], [0.0, 0.0, 4.62], [0.0, 4.358, 4.62], [4.358, 0.0, 4.62], [4.358, 4.358, 4.62], [6.537, 8.716, 6.152], [6.537, 4.358, 6.152], [2.179, 0.0, 6.152], [2.179, 4.358, 6.152], [6.513, 6.534, 7.624], [6.518, 2.186, 7.732], [2.186, 6.534, 7.623], [2.198, 2.186, 7.732], [8.707, 6.541, 9.096], [4.348, 6.497, 9.146], [-0.0, 2.167, 9.307], [4.358, 2.196, 9.376], [8.708, 4.456, 10.708], [4.371, 8.587, 10.735], [0.019, 8.602, 10.725], [4.346, 4.473, 10.867], [6.559, 8.404, 12.288], [2.174, 8.387, 12.292], [6.566, 4.707, 12.354], [2.103, 4.682, 12.358], [8.638, 2.073, 13.968], [4.309, 4.898, 13.972], [4.324, 7.865, 13.98], [4.297, 2.1, 13.982], [8.672, 7.909, 14.028], [8.675, 4.968, 14.065], [2.088, 6.44, 14.655], [6.43, 6.417, 14.673], [6.424, 0.654, 14.79], [2.058, 0.661, 14.792], [2.062, 3.477, 14.796], [6.409, 3.51, 14.801], [4.158, 6.398, 15.584], [4.152, 3.535, 15.638], [4.139, 0.614, 15.645], [8.495, 6.437, 15.659], [8.496, 0.624, 15.664], [8.497, 3.522, 15.673], [3.203, 4.976, 15.927], [3.187, 7.873, 15.957], [7.54, 7.883, 15.983], [7.537, 4.985, 15.991], [7.562, 2.074, 16.003], [3.209, 2.07, 16.001], [5.366, 7.876, 16.761], [5.357, 4.981, 16.762], [1.015, 4.984, 16.766], [5.37, 2.066, 16.767], [1.012, 7.882, 16.776], [1.01, 2.071, 16.778], [3.113, 6.425, 17.61], [3.114, 3.531, 17.63], [3.114, 0.61, 17.634], [7.465, 6.431, 17.643], [7.47, 0.615, 17.65], [7.469, 3.529, 17.65], [0.904, 3.526, 18.447], [5.259, 3.524, 18.446], [0.905, 6.431, 18.445], [5.259, 6.43, 18.442], [0.903, 0.618, 18.45], [5.259, 0.615, 18.444], [8.676, 2.072, 18.81], [4.316, 2.071, 18.805], [8.679, 4.98, 18.804], [4.317, 4.979, 18.801], [8.678, 7.882, 18.806], [4.316, 7.878, 18.799], [6.457, 2.07, 19.624], [2.102, 2.071, 19.623], [6.458, 4.979, 19.624], [2.103, 4.98, 19.621], [6.457, 7.881, 19.625], [2.103, 7.881, 19.625], [4.215, 3.525, 20.467], [8.576, 3.525, 20.47], [4.214, 6.431, 20.468], [8.575, 6.432, 20.471], [4.214, 0.616, 20.469], [8.575, 0.616, 20.472], [2.006, 3.525, 21.279], [6.358, 3.524, 21.28], [2.004, 6.432, 21.287], [6.358, 6.432, 21.286], [2.004, 0.617, 21.287], [6.358, 0.616, 21.286], [1.057, 2.069, 21.64], [5.411, 2.07, 21.641], [1.058, 4.98, 21.639], [5.411, 4.979, 21.641], [1.057, 7.883, 21.647], [5.411, 7.882, 21.647], [7.555, 2.068, 22.457], [3.199, 2.068, 22.465], [7.556, 4.981, 22.456], [3.199, 4.98, 22.465], [7.56, 7.882, 22.466], [3.202, 7.882, 22.472]]}, "structure_relaxed_in_r2scan": {"lattice_angstrom": [[8.716, 0.0, 0.0], [0.0, 8.716, 0.0], [-2.302, 1.345, 40.151]], "species": ["V", "V", "V", "V", "V", "V", "B", "B", "B", "B", "B", "B", "B", "B", "B", "B", "B", "B", "V", "V", "V", "V", "V", "V", "V", "V", "V", "V", "V", "V", "Sb", "Sb", "Sb", "Sb", "Ga", "Al", "Al", "Al", "Al", "Sb", "Sb", "Sb", "Sb", "Ga", "Ga", "Ga", "Ga", "Sb", "Sb", "Sb", "Sb", "Al", "Al", "Al", "Al", "Sb", "Sb", "Sb", "Sb", "Ga", "Ga", "Ga", "Ga", "Sb", "Sb", "Sb", "Sb", "Al", "Al", "Al", "Al", "Sb", "Sb", "Sb", "Sb", "Ga", "Ga", "Ga", "Ga", "Sb", "Sb", "Sb", "Sb", "Al", "Al", "Al", "Al", "Sb", "Sb", "Sb", "Sb", "Ga", "Ga", "Ga", "Ga", "Sb", "Sb", "Sb", "Sb", "Al", "V", "Al", "Al", "Al", "Al", "V", "V", "V", "V", "V", "V", "B", "B", "B", "B", "B", "B", "B", "B", "B", "B", "B", "B", "V", "V", "V", "V", "V", "V", "V", "V", "V", "V", "V", "V", "B", "B", "B", "B", "B", "B", "B", "B", "B", "B", "B", "B", "V", "V", "V", "V", "V", "V", "V", "V", "V", "V", "V", "V", "B", "B", "B", "B", "B", "B", "B", "B", "B", "B", "B", "B", "V", "V", "V", "V", "V", "V"], "cartesian_positions_angstrom": [[3.274, 2.182, -16.825], [7.623, 2.181, -16.814], [3.272, 7.984, -16.798], [3.272, 5.095, -16.798], [7.625, 7.988, -16.796], [7.625, 5.093, -16.798], [1.045, 2.182, -16.0], [5.41, 2.181, -15.977], [1.056, 7.985, -15.98], [1.056, 5.095, -15.98], [5.415, 7.984, -15.97], [5.416, 5.096, -15.97], [0.119, 0.73, -15.644], [0.12, 3.633, -15.647], [4.482, 0.728, -15.637], [4.483, 3.636, -15.639], [0.112, 6.54, -15.619], [4.476, 6.54, -15.609], [2.27, 0.74, -14.937], [2.271, 3.623, -14.938], [6.625, 0.731, -14.897], [6.625, 3.633, -14.898], [6.62, 6.541, -14.842], [2.248, 6.54, -14.844], [4.306, 2.182, -14.054], [8.717, 8.014, -14.034], [8.717, 5.063, -14.034], [8.735, 2.184, -14.041], [4.346, 8.003, -14.016], [4.346, 5.074, -14.016], [2.138, 4.232, -12.356], [2.138, 0.127, -12.355], [6.539, 8.667, -12.296], [6.539, 4.408, -12.296], [3.827, 6.538, -11.959], [0.464, 6.537, -11.936], [6.547, 2.179, -10.77], [2.173, 2.179, -10.622], [6.525, 6.537, -10.506], [4.186, 6.538, -9.261], [0.154, 6.538, -9.239], [4.394, 2.179, -9.191], [8.682, 2.179, -9.175], [0.001, -0.004, -7.688], [0.001, 4.362, -7.688], [4.353, -0.005, -7.7], [4.353, 4.364, -7.7], [6.537, 8.716, -6.152], [6.537, 4.358, -6.152], [2.179, 0.0, -6.152], [2.179, 4.358, -6.152], [6.537, 6.537, -4.608], [6.537, 2.179, -4.608], [2.179, 6.537, -4.608], [2.179, 2.179, -4.608], [8.716, 6.537, -3.064], [0.0, 2.179, -3.064], [4.358, 6.537, -3.064], [4.358, 2.179, -3.064], [0.0, 0.0, -1.532], [0.0, 4.358, -1.532], [4.358, 0.0, -1.532], [4.358, 4.358, -1.532], [6.537, 8.716, 0.0], [6.537, 4.358, 0.0], [2.179, 0.0, 0.0], [2.179, 4.358, 0.0], [6.537, 6.537, 1.544], [6.537, 2.179, 1.544], [2.179, 6.537, 1.544], [2.179, 2.179, 1.544], [8.716, 6.537, 3.088], [0.0, 2.179, 3.088], [4.358, 6.537, 3.088], [4.358, 2.179, 3.088], [0.0, 0.0, 4.62], [0.0, 4.358, 4.62], [4.358, 0.0, 4.62], [4.358, 4.358, 4.62], [6.537, 8.716, 6.152], [6.537, 4.358, 6.152], [2.179, 0.0, 6.152], [2.179, 4.358, 6.152], [6.508, 6.53, 7.645], [6.514, 2.186, 7.742], [2.181, 6.531, 7.646], [2.198, 2.185, 7.743], [8.701, 6.546, 9.122], [4.345, 6.499, 9.173], [-0.002, 2.168, 9.301], [4.357, 2.202, 9.38], [8.695, 4.446, 10.704], [4.341, 8.603, 10.752], [-0.017, 8.62, 10.745], [4.33, 4.465, 10.88], [6.529, 8.408, 12.356], [2.153, 8.407, 12.351], [6.573, 4.619, 12.419], [2.068, 4.646, 12.431], [8.617, 2.1, 14.0], [4.315, 4.947, 14.016], [4.321, 7.855, 14.052], [4.274, 2.11, 13.961], [8.667, 7.908, 14.092], [8.675, 4.972, 14.127], [2.102, 6.444, 14.669], [6.416, 6.415, 14.698], [6.415, 0.693, 14.835], [2.055, 0.698, 14.824], [2.056, 3.443, 14.84], [6.389, 3.465, 14.863], [4.165, 6.403, 15.63], [4.16, 3.542, 15.655], [4.153, 0.627, 15.668], [8.504, 6.441, 15.693], [8.506, 0.631, 15.709], [8.507, 3.524, 15.715], [3.203, 4.978, 15.968], [3.187, 7.879, 15.987], [7.537, 7.888, 16.009], [7.535, 4.985, 16.009], [7.58, 2.076, 16.045], [3.229, 2.077, 16.028], [5.365, 7.884, 16.796], [5.362, 4.982, 16.814], [1.013, 4.984, 16.797], [5.375, 2.076, 16.83], [1.014, 7.888, 16.806], [1.02, 2.077, 16.839], [3.118, 6.43, 17.647], [3.125, 3.532, 17.668], [3.121, 0.614, 17.666], [7.464, 6.432, 17.666], [7.475, 0.617, 17.686], [7.475, 3.532, 17.684], [0.911, 3.533, 18.482], [5.263, 3.53, 18.482], [0.912, 6.433, 18.471], [5.262, 6.432, 18.472], [0.907, 0.619, 18.482], [5.262, 0.618, 18.476], [8.684, 2.074, 18.845], [4.319, 2.073, 18.843], [8.685, 4.984, 18.833], [4.322, 4.982, 18.839], [8.686, 7.883, 18.832], [4.322, 7.882, 18.83], [6.466, 2.073, 19.659], [2.112, 2.073, 19.659], [6.47, 4.982, 19.657], [2.114, 4.984, 19.648], [6.47, 7.885, 19.651], [2.114, 7.884, 19.653], [4.221, 3.526, 20.496], [8.58, 3.528, 20.497], [4.221, 6.436, 20.498], [8.578, 6.435, 20.498], [4.221, 0.618, 20.499], [8.58, 0.619, 20.5], [2.014, 3.528, 21.313], [6.367, 3.527, 21.316], [2.014, 6.433, 21.319], [6.367, 6.435, 21.321], [2.014, 0.62, 21.319], [6.368, 0.619, 21.318], [1.067, 2.071, 21.673], [5.422, 2.072, 21.676], [1.068, 4.983, 21.669], [5.423, 4.982, 21.673], [1.069, 7.885, 21.671], [5.423, 7.886, 21.673], [7.563, 2.07, 22.486], [3.207, 2.072, 22.494], [7.564, 4.983, 22.485], [3.206, 4.982, 22.494], [7.563, 7.886, 22.494], [3.205, 7.885, 22.499]]}}], "notes_on_the_results": {"notes": ["at electron barriers under 0.15 eV the Fermi level is inside r²SCAN's own conduction band, whose electrons may hold the barrier up", "the search could add or remove atoms at the chemical potentials given, as if from a reservoir, and the interface energy includes what that gained; had the two crystals been their only source, with pure elements left over or the alloy's proportions shifted, the same cells would give 2.44 J/m², or less if those elements reacted in turn", "along (001) this ordered alloy is a stack of pure planes, and the search tried only three of each face's four endings, so which parent compound's layer meets the contact, and a surplus of up to a plane, may come from that limit or from only a slight preference"]}, "run_times": ["structure search with the learned potential PET-MAD, 5 runs (90 to 221 atoms): 534 to 1,515 s each on 16 vCPUs (AMD EPYC).", "r²SCAN relaxation in our DFT code, 2 runs (99 to 177 atoms): 80 to 428 s each on 16 vCPUs (AMD EPYC, Intel Xeon).", "r²SCAN single point in our DFT code (99 atoms): 208 s on 16 vCPUs (AMD EPYC).", "r²SCAN single point in our DFT code (177 atoms): 139 s on 60 vCPUs (AMD EPYC)."]}